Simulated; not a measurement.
{"film": "amorphous Zr₂Al₂O₇", "guest": "Ni", "charge": "+2", "method": "Plane-wave PAW DFT in our DFT code, at Γ, in fixed periodic cells with one added atom of the guest. Many starts were proposed by a learned potential, and r²SCAN found every structure here, with a cutoff of 330 eV, coarse grids and a held total spin. Energies are single points at those structures, with a free spin and the program's search for lower electronic states, in r²SCAN, r²SCAN+rVV10 and PBEsol at 570 eV, and in HSE06 and DD-PBE0 at 510 eV. (The cutoffs are smooth, and the program's warnings quote their upper ends, 10% higher.) Another method may prefer another site, spin or path than r²SCAN's. DD-PBE0 is PBE0 with 1/ε∞ of exact exchange, here 0.26. A full shell with a wide gap was tested for a magnetic state only in r²SCAN. There is no spin–orbit coupling, and no thermal or zero-point term. A cell's highest filled and lowest empty Kohn–Sham levels are given where they lie at the guest, shifted for its images, which can put them outside the gap.", "cells": "The film is modelled by 6 periodic cells, with no surface, which were chosen from 8 for a low energy and a wide gap. First the learned potential PET-MAD-S 1.6 quenched them from the melt at a median rate of about 60 K/ps, with springs to keep hot anions from pairing. r²SCAN, in an earlier build of our DFT code, then aged each by keeping whichever of over 100 local disturbances lowered it, and r²SCAN+rVV10 relaxed it to zero stress. This record uses 2 of them.", "check_against_measurements": "This film and charge haven't been checked. In the method's main check, which it missed, singly charged ions' barriers in SiO₂ and As₂Se₃ were about a quarter too low. Six looser comparisons were from 56% too low to 31% too high, and four disputed or doubtful measurements were missed by factors of 2 to 9.", "known_errors": "Cells' barriers scatter by a median 21% of their mean. A missed chain leaves a barrier too high, and a missed site too low. Searched twice as hard from another seed, 11 barriers under 2.8 eV moved by a mean of 7% (37% at worst). Higher ones are usually too high: 11 moved by a mean of 12% (39% at worst), mostly downwards. The RPA, at r²SCAN's structures, differed from 113 full shells' barriers by a mean of 4%, and VASP's r²SCAN from 14 barriers by 1%. In cells four times as large, 9 barriers at charge +1 moved by a mean of 1.4%, and 3 other saddles weren't found again. Real films have rarer and deeper traps, and other defects, than a few small cells do.", "film_alone": {"atoms_in_a_cell": {"Al": 20, "O": 70, "Zr": 20}, "density_g_per_cm3": 4.74, "r²SCAN_permittivity_at_Γ_as_a_median_of_three_cells": {"static": 15.85, "optical": 3.91}, "gap_at_Γ_eV": {"r²SCAN": 4.27, "r²SCAN+rVV10": 4.26, "PBEsol": 3.74, "HSE06": 5.4, "DD-PBE0": 6.26}}, "definitions": "A cell's barrier is the highest top on the lowest chain of hops found that takes the guest from its lowest site to a site at least 10 Å away, and counts from the lowest site. The search, in r²SCAN, pulled the guest from the low sites in many directions, ran elastic bands between some of them, converged the saddles that mattered, and relaxed to both sides of each. The other methods were run only at the first site and r²SCAN's one or two highest tops, so they can miss their own highest. It's that atom's own barrier, with no field and no other defect. The charge is the whole cell's, and the barrier has no correction for its images. The film's strain energy is that of its atoms as they stand, with the guest taken away, over the untouched film. Its lasting change compares the last site with the first, each emptied and relaxed. Two of the film's atoms count as bonded up to 0.33 Å over their covalent radii's sum, unless both are Si, Ge, B or P and they share two or more N, O or C neighbours. A bond is listed as broken or made only if their distance also changes by over 0.5 Å, and a metal's contacts with metals, Si or Ge aren't listed.", "this_charge's_mean_energy_over_the_stablest_at_mid-gap_eV": {"r²SCAN": 0.0, "HSE06": 0.0}, "mean_barrier_eV": {"r²SCAN": 2.71, "r²SCAN+rVV10": 2.72, "PBEsol": 2.36, "HSE06": 2.68, "DD-PBE0": 2.71}, "methods_spread_percent_of_r²SCAN's": 13, "methods_agree_on_the_cells'_order": true, "rates": {"about": "log₁₀ of the rate a second of such a move, from each method's mean barrier, with an assumed prefactor of 10¹³ a second, no field, and the film and the charge unchanged. An error of 0.2 eV is 1.5 powers of ten at 400 °C.", "100 °C": {"r²SCAN": -23.6, "r²SCAN+rVV10": -23.7, "PBEsol": -18.9, "HSE06": -23.2, "DD-PBE0": -23.6, "r²SCAN's_slowest_and_fastest_cells": [-27.3, -19.8]}, "400 °C": {"r²SCAN": -7.3, "r²SCAN+rVV10": -7.4, "PBEsol": -4.7, "HSE06": -7.1, "DD-PBE0": -7.3, "r²SCAN's_slowest_and_fastest_cells": [-9.3, -5.2]}}, "by_cell": {"cell 1": {"search": "7 paths that a learned potential proposed, 223 pulls and 19 bands met 95 sites and 21 converged saddles, in 9,045 force calls, of which the last 4,755 gained little or nothing.", "barrier_eV": {"r²SCAN": 2.98, "r²SCAN+rVV10": 3.0, "PBEsol": 2.59, "HSE06": 2.95, "DD-PBE0": 2.98}, "r²SCAN": {"lowest_site": {"film's_bonds_changed": {"broken": {"Zr–O": 3}, "made": {"Al–O": 1, "Zr–O": 2}}, "neighbours_Å": "O 1.96, O 1.97, O 1.98, O 2.01, O 2.06", "guest's_Bader_charge_e": 1.23, "cell's_moment_μB": 2.0, "guest's_Hirshfeld_moment_μB": 1.6, "highest_filled_level": {"over_the_film's_valence_edge_eV": 0.25, "share_on_the_guest": 0.41}, "lowest_empty_level": {"over_the_film's_valence_edge_eV": 2.51, "share_on_the_guest": 0.75}, "film's_strain_energy_eV": 2.12, "atoms_within_3.6_Å_of_the_guest_xyz": "O 1.50 -1.15 -0.54; O -0.20 -0.41 1.92; O 0.08 0.81 -1.81; O -1.53 1.30 0.17; O 1.13 1.68 0.38; O -0.70 -1.64 -1.81; Zr 2.25 0.88 -1.23; Al -2.83 -0.04 -0.03; Zr -0.35 2.76 -1.18; Zr -1.35 1.56 2.25; Al -1.16 -0.14 -2.84; O -2.51 -1.84 0.10; Al 1.19 -1.03 2.79; O -2.68 -0.16 1.87; Zr -1.63 -2.04 1.99; O 2.42 0.26 2.47; O -2.91 0.00 -1.88; Zr 1.24 -2.14 -2.45"}, "highest_top": {"distance_from_the_lowest_site_Å": 4.3, "film's_bonds_changed_since_then": {"broken": {"Al–O": 1, "Zr–O": 5}, "made": {"Al–O": 1, "Zr–O": 6}}, "neighbours_Å": "O 1.82, O 1.92, O 2.01, O 2.02, Zr 2.59", "guest's_Bader_charge_e": 1.13, "cell's_moment_μB": 2.0, "guest's_Hirshfeld_moment_μB": 1.53, "highest_filled_level": {"over_the_film's_valence_edge_eV": 0.18, "share_on_the_guest": 0.33}, "lowest_empty_level": {"over_the_film's_valence_edge_eV": 1.57, "share_on_the_guest": 0.75}, "film's_strain_energy_eV": 4.49, "atoms_within_3.6_Å_of_the_guest_xyz": "O -0.60 -1.40 1.00; O 1.07 0.80 -1.39; O -1.43 -0.27 -1.38; O -0.15 1.03 1.73; Zr 1.31 2.18 0.51; Zr -0.78 -2.27 -1.03; O -0.55 2.62 -0.51; O 1.33 -2.28 -0.91; Al -1.03 -0.41 2.57; Zr -0.66 1.67 -2.37; O -3.01 -0.06 0.95; O 3.12 0.99 0.05; Al 2.84 0.70 -1.65; O 2.72 -1.62 1.54"}, "hops": [{"top_eV": 2.11, "neighbours_at_the_top_Å": "O 1.86, O 1.92, O 1.96, O 2.03", "next_site_eV": 1.3, "neighbours_there_Å": "O 1.96, O 1.98, O 1.99, O 1.99, O 2.02", "guest_moves_Å": 3.2, "film's_largest_move_Å": 0.9, "lesser_sites_passed": 2}, {"top_eV": 2.98, "neighbours_at_the_top_Å": "O 1.82, O 1.92, O 2.01, O 2.02, Zr 2.59", "next_site_eV": 1.73, "neighbours_there_Å": "O 1.87, O 1.93, O 1.96, O 2.06, O 2.15", "guest_moves_Å": 3.7, "film's_largest_move_Å": 0.6, "lesser_sites_passed": 1}, {"top_eV": 2.88, "neighbours_at_the_top_Å": "O 1.83, O 1.85, O 1.95, O 2.14", "next_site_eV": 1.64, "neighbours_there_Å": "O 1.95, O 1.97, O 2.05, O 2.05, O 2.05", "guest_moves_Å": 4.6, "film's_largest_move_Å": 1.2, "lesser_sites_passed": 3}, {"top_eV": 2.86, "neighbours_at_the_top_Å": "O 1.89, O 1.93, O 2.09, O 2.17, O 2.33, Zr 2.60", "next_site_eV": 1.07, "neighbours_there_Å": "O 1.94, O 2.01, O 2.05, O 2.08, O 2.09, O 2.12, Al 2.48, Zr 2.69", "guest_moves_Å": 4.1, "film's_largest_move_Å": 1.2, "lesser_sites_passed": 1}, {"top_eV": 1.96, "neighbours_at_the_top_Å": "O 1.78, O 1.92, O 1.97, O 2.31", "next_site_eV": 0.1, "neighbours_there_Å": "O 1.96, O 2.02, O 2.02, O 2.08, O 2.09, O 2.19", "guest_moves_Å": 2.6, "film's_largest_move_Å": 0.3, "lesser_sites_passed": 1}, {"top_eV": 1.09, "top_is": "a site with next to no barrier beside it", "neighbours_at_the_top_Å": "O 1.92, O 1.92, O 1.94, O 2.15, O 2.24", "next_site_eV": 1.09, "neighbours_there_Å": "O 1.92, O 1.92, O 1.94, O 2.15, O 2.24", "guest_moves_Å": 1.5, "film's_largest_move_Å": 0.4}], "film's_bonds_changed_at_the_end": {"broken": {"Al–O": 1, "Zr–O": 2}, "made": {"Zr–O": 2}}, "lasting_change_in_the_film_eV": -0.07}}, "cell 2": {"search": "5 paths that a learned potential proposed, 234 pulls and 10 bands met 118 sites and 21 converged saddles, in 7,341 force calls, of which the last 3,761 gained little or nothing.", "barrier_eV": {"r²SCAN": 2.43, "r²SCAN+rVV10": 2.44, "PBEsol": 2.13, "HSE06": 2.41, "DD-PBE0": 2.43}, "r²SCAN": {"lowest_site": {"film's_bonds_changed": {"broken": {"Al–O": 1, "Zr–O": 2}, "made": {"Al–O": 1, "Zr–O": 3}}, "neighbours_Å": "O 1.99, O 2.00, O 2.07, O 2.10, O 2.14", "guest's_Bader_charge_e": 1.29, "cell's_moment_μB": 2.0, "guest's_Hirshfeld_moment_μB": 1.67, "highest_filled_level": {"over_the_film's_valence_edge_eV": -0.02, "share_on_the_guest": 0.34}, "lowest_empty_level": {"over_the_film's_valence_edge_eV": 2.38, "share_on_the_guest": 0.8}, "film's_strain_energy_eV": 2.81, "atoms_within_3.6_Å_of_the_guest_xyz": "O -1.61 -1.15 0.15; O 0.70 1.80 -0.50; O -0.62 1.04 1.67; O 1.35 -1.55 0.41; O 0.10 0.03 -2.13; Al -0.03 2.63 1.11; Zr 1.30 -2.10 -1.63; O -2.49 1.12 -1.15; Al -3.03 -0.06 0.04; Zr -0.96 2.30 -1.90; Al 1.66 0.91 -2.54; O 2.65 -0.53 -1.90; O -0.12 -1.33 3.10; Zr -1.73 0.02 2.97; O -0.52 -2.27 -2.55; Al 2.95 -1.32 1.26; O 3.25 1.17 0.58"}, "highest_top": {"distance_from_the_lowest_site_Å": 3.9, "film's_bonds_changed_since_then": {"broken": {"Zr–O": 2}, "made": {"Zr–O": 2}}, "neighbours_Å": "O 1.88, O 2.01, O 2.02, O 2.11, O 2.40", "guest's_Bader_charge_e": 1.18, "cell's_moment_μB": 2.0, "guest's_Hirshfeld_moment_μB": 1.61, "lowest_empty_level": {"over_the_film's_valence_edge_eV": 1.45, "share_on_the_guest": 0.77}, "film's_strain_energy_eV": 2.48, "atoms_within_3.6_Å_of_the_guest_xyz": "O -0.18 1.00 -1.58; O -1.28 1.37 0.72; O 0.63 -1.88 0.34; O 1.31 0.84 1.42; O 2.21 -0.08 -0.94; O -1.05 -0.54 2.40; Al 0.06 2.15 1.67; Al -2.41 -0.04 1.28; Al 1.75 -1.80 -1.08; Zr 1.03 -1.04 2.39; O -1.77 -1.81 -1.49; Zr -0.94 -0.56 -2.89; Zr -1.09 2.88 -0.96; O 0.80 -1.82 -2.57; O -3.27 0.23 -0.39; Zr 1.80 1.50 -2.39; O 0.40 3.38 0.50; Zr 3.41 0.74 0.51"}, "hops": [{"top_eV": 2.42, "neighbours_at_the_top_Å": "O 1.86, O 1.89, O 1.97, O 2.24", "next_site_eV": 2.06, "neighbours_there_Å": "O 1.88, O 1.96, O 1.98, O 2.02, O 2.24", "guest_moves_Å": 3.6, "film's_largest_move_Å": 0.5, "lesser_sites_passed": 2}, {"top_eV": 2.43, "neighbours_at_the_top_Å": "O 1.88, O 2.01, O 2.02, O 2.11, O 2.40", "next_site_eV": 1.02, "neighbours_there_Å": "O 1.90, O 1.95, O 1.97, O 2.05, O 2.09", "guest_moves_Å": 2.7, "film's_largest_move_Å": 1.4, "lesser_sites_passed": 4}, {"top_eV": 1.22, "neighbours_at_the_top_Å": "O 1.88, O 1.94, O 1.98, O 1.99, O 2.37", "next_site_eV": 0.53, "neighbours_there_Å": "O 1.93, O 1.97, O 1.97, O 2.03, O 2.07", "guest_moves_Å": 1.4, "film's_largest_move_Å": 0.4}, {"top_eV": 2.41, "neighbours_at_the_top_Å": "O 1.78, O 1.92, O 2.07, O 2.28, Al 2.42, O 2.48", "next_site_eV": 0.92, "neighbours_there_Å": "O 1.94, O 1.97, O 2.05, O 2.12, O 2.14", "guest_moves_Å": 4.1, "film's_largest_move_Å": 0.7, "lesser_sites_passed": 2}, {"top_eV": 2.04, "neighbours_at_the_top_Å": "O 1.91, O 1.93, O 1.98, O 2.12, O 2.48, O 2.48", "next_site_eV": 1.42, "neighbours_there_Å": "O 1.95, O 2.06, O 2.06, O 2.12, O 2.14, O 2.33, Zr 2.60", "guest_moves_Å": 2.6, "film's_largest_move_Å": 0.4, "lesser_sites_passed": 1}], "film's_bonds_changed_at_the_end": {"broken": {"Al–O": 2, "Zr–O": 4}, "made": {"Al–O": 1, "Zr–O": 4}}, "lasting_change_in_the_film_eV": -0.45}}}, "doubts": ["Some of these results are doubtful; see the notes after them."], "notes_on_the_results": {"doubts": ["At the highest top in cell 1, the state in PBEsol has a moment of about 0 μB, but the structure was found with 2."]}, "run_times": ["further relaxations at one charge, in r²SCAN at the searches' cutoff, in our DFT code, 2 runs (111 atoms): 144 to 150 s each on one H100.", "a stretch of the search for hops, in r²SCAN at the searches' cutoff, in our DFT code, 4 runs (111 atoms): 897 to 1,351 s each on one H100.", "searches for saddles and their ends with a learned potential, and not DFT, 4 runs (111 atoms): 360 to 593 s each on one shared H100.", "saddles from proposed paths, in r²SCAN at the searches' cutoff, in our DFT code, 2 runs (111 atoms): 209 to 299 s each on one H100.", "bands that could complete a lower chain, in r²SCAN at the searches' cutoff, in our DFT code (111 atoms): 74 s on one H100.", "single points in r²SCAN, with the search for lower states, in our DFT code, 8 runs (110 to 111 atoms): 69 to 691 s each on 8 vCPUs (AMD EPYC 9755).", "single points in r²SCAN, then r²SCAN+rVV10, then PBEsol, with the search for lower states, in our DFT code, 6 runs (111 atoms): 168 to 428 s each on 8 vCPUs (AMD EPYC 9755).", "single points in HSE06, then DD-PBE0, with the search for lower states, in our DFT code, 6 runs (111 atoms): 30 to 63 s each on one H100.", "relaxations of the film with the guest taken out, in r²SCAN at the searches' cutoff, in our DFT code, 2 runs (110 atoms): 136 to 245 s each on 4 vCPUs (AMD EPYC 9755)."]}